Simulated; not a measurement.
{"formula": "DyPdZn", "space_group": "P-62m", "property": "orbital make-up of the electronic states", "method": {"name": "r²SCAN, with Löwdin's projections of the states", "program": "our DFT code", "known_error": "In our tests on 61 crystals, our DFT code and VASP agreed within 0.05 eV on a centre and 1 point on a share nine times in ten, but another choice of orbitals often changes a share by 10 to 60% of itself, and typically moves a centre by 0.1 eV, or by 0.3 for an early metal's d and 0.7 for a metal's p."}, "notes": ["Our DFT code projects the states on free atoms' orbitals, made orthogonal by Löwdin's method, and our own script averages over energy, so counts and shares are approximate.", "A shell's centre is the mean energy of the middle 80% of its filled states, over all its element's atoms, and its marks are the means around their 10% and 90% points. Its count includes its share of the bonds, so a formally empty shell has one too.", "In our tests against measurement (in arXiv:1505.05245 and arXiv:2007.11150), r²SCAN put the d states of Zn and Cd 1.6 to 3.2 eV too high.", "Energies are from the Fermi level, and states are counted down to −12 eV, or −17 for Dy 5d and Zn 3d. A shell may have gaps between its marks, so its centre is a mean and needn't be a level. Weight in a distant band can pull a mark far out, and the centre too.", "Densities of states are of both spins, and are converged to about 5%, except beside narrow peaks and in dips. Those at the Fermi level are averaged over about 0.1 eV, so beside a steep edge they take in its tail.", "The rest of the states lies in shells that aren't named, such as most elements' outer s, or in no orbital, as between the atoms. Most metals' empty p shells aren't projected on, so their neighbours' counts and shares take in part of that weight.", "The d shell of Dy is wide enough to take in part of the neighbours' states, so its weight in the filled states and at the Fermi level can be too high.", "The remaining notes are on the crystal's structure and ground state.", "A real form can lie above another if it is made at high pressure or temperature. DFT can also misrank two forms, as r²SCAN puts rutile above anatase, and hcp Co above bcc.", "Dy is calculated as trivalent, with its 4f electrons held in the core, so their moment and levels are left out. Its PAW file is pslibrary's, regenerated with an added f projector that was set by agreement with VASP."], "caution": "The crystal's structure or ground state is in some doubt; see the notes after the results.", "values": {"filled_shells": {"Dy 5d": {"electrons_per_atom": 2.3, "centre_eV": -2.44, "lower_mark_eV": -5.3, "upper_mark_eV": -0.2}, "Pd 4d": {"electrons_per_atom": 9.4, "centre_eV": -3.59, "lower_mark_eV": -4.6, "upper_mark_eV": -2.7}, "Zn 3d": {"electrons_per_atom": 10.0, "centre_eV": -7.3, "lower_mark_eV": -7.5, "upper_mark_eV": -7.1}}, "states_at_the_fermi_level_per_eV_per_atom": 0.69, "mean_states_per_eV_per_atom_in_ranges_from_the_fermi_level": {"−1.5 to 0 eV": 0.41, "−0.3 to 0 eV": 0.58, "0 to 0.3 eV": 0.62, "0 to 1.5 eV": 0.56}, "shares_at_the_fermi_level_percent": {"Dy 5d": 54, "Pd 4d": 8, "the rest": 38}, "states_at_the_fermi_level_per_eV_per_atom_of_its_element": {"Dy 5d": 1.12, "Pd 4d": 0.16, "Zn 3d": 0.008}}, "structure": {"cell": {"a": 7.238, "c": 3.823}, "sites": [["Dy", "3f", 0.4054, 0, 0], ["Pd", "1a", 0, 0, 0], ["Pd", "2d", "1/3", "2/3", 0.5], ["Zn", "3g", 0.7502, 0, 0.5]], "relaxed_in": "r²SCAN", "starting_structure": "a calculated one from the Materials Project"}, "ground_state": {"method": "r²SCAN", "program": "our DFT code", "energy_above_hull_meV_per_atom": 12, "magnetic_order_without_4f_moments": "none"}, "notes_on_the_results": {"notes": ["Within 1.5 eV of the Fermi level the density of states, per eV and atom and averaged over about 0.1 eV, is highest (0.78) at +0.70 eV. It stays above half of that from −0.72 to +1.33 eV. Within 1.5 eV of the Fermi level it is lowest (0.17) at −1.00 eV.", "The remaining notes are on the crystal's structure and ground state.", "The crystal lies 12 meV per atom above another structure of this formula, one built by analogy with a form of YPdZn, in space group Pnma."]}, "run_times": {"this_property": ["Our DFT code, r²SCAN single point with density of states (9 atoms, 324 k-points, 2,057-point k-mesh for the density of states): 30 s on 16 vCPUs (AMD EPYC)."]}}